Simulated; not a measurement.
{"formula": "Nb2Mo", "space_group": "I4/mmm", "property": "Bader charges", "method": {"name": "r²SCAN, with Bader's analysis of the density", "program": "our DFT code", "known_error": "In our tests on over 100 crystals, our DFT code's and VASP's mean charges of an element differed by 0.01 e in the median, and by about 0.3 e at most, in perchlorates, where our DFT code's match a calculation with all the electrons."}, "notes": ["A Bader charge is not an oxidation state: in a salt it's usually smaller, and in an alloy it also counts how the atoms share the space.", "Our own script averages the atoms' charges, and gives any maximum of the density on a bond between two like atoms of a non-metal or metalloid to those atoms.", "Electrons between the atoms, as in an electride, count as an atom's unless the density has a maximum there."], "structure": {"cell": {"a": 3.229, "c": 9.849}, "sites": [["Nb", "4e", 0, 0, 0.3396], ["Mo", "2a", 0, 0, 0]], "relaxed_in": "r²SCAN", "starting_structure": "a calculated one from the Alexandria database"}, "values": {"mean_charges_e": {"Nb": 0.31, "Mo": -0.63}, "mean_basin_volumes_Å3": {"Nb": 16.4, "Mo": 18.5}}, "ground_state": {"method": "r²SCAN", "program": "our DFT code", "energy_above_hull_meV_per_atom": 0, "magnetic_order": "none"}, "run_times": {"this_property": ["Our DFT code, r²SCAN single point with Bader charges (3 atoms, 3,969 k-points): 15 s on 4 vCPUs (AMD EPYC)."]}}